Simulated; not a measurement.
{"formula": "FeF2", "space_group": "P4_2/mnm", "property": "the thermal expansion, the Grüneisen parameter, and the volume and bulk modulus when warm", "method": {"name": "quasi-harmonic phonons, starting from the crystal as relaxed in r²SCAN+U (U = 2.5 eV on Fe)", "program": "The DFT code; the learned potential PET-OMat", "settings": {"functional": "r2SCAN+U", "axes": false}, "run_in": "r²SCAN+U", "by_quantity": ["bulk modulus: r²SCAN+U, Reuss's bound at 300 K", "Grüneisen parameter: r²SCAN+U, quasi-harmonic to first order, at 300 K", "heat capacity: r²SCAN+U, quasi-harmonic to first order, at constant pressure, with the electrons' part, if any, at 300 K", "linear thermal expansion: r²SCAN+U, quasi-harmonic to first order, at 300 K; a mean over directions", "mean linear thermal expansion: r²SCAN+U, quasi-harmonic to first order; a mean over directions"], "in_general": "Phonons at a few wavevectors are calculated with the crystal pulled and pushed, after relaxing it in the chosen functional. Grüneisen's relation gives the expansion, at the volume of 0 K. Further anharmonicity and magnetic disorder are left out. For 50 simple crystals at 300 K, PBEsol and r²SCAN were typically 5–10% off measurement, and one time in ten a quarter off (Adachi, 2009; Corruccini and Gniewek, 1961; others). The DFT code gives the forces and stresses. Our own scripts take the compliance and the phonons by finite differences, and sum over the modes. Learned potentials, on structures that they relaxed, usually guide the choice of wavevectors and swelling.", "caveats": ["Learned potentials only chose its wavevectors and screened its stability.", "This first-order formula was chosen here over the full quasi-harmonic one because it matched measured expansions better, and this crystal may have been among those compared."]}, "caution": "Some of these results are doubtful; see the notes after them.", "structure": {"cell": {"a": 4.704, "c": 3.322}, "sites": [["Fe", "2a", 0, 0, 0], ["F", "4f", 0.3007, 0.3007, 0]], "relaxed_in": "r²SCAN+U (U = 2.5 eV on Fe)", "starting_structure": "a measured one from the Crystallography Open Database"}, "values": {"mean_linear_thermal_expansion_at_300_K_by_r²SCAN+U_in_10⁻⁶/K": 6.2, "mean_linear_thermal_expansion_from_300_to_1000_K_by_r²SCAN+U_in_10⁻⁶/K": 7.7, "mean_Grüneisen_parameter_at_300_K_by_r²SCAN+U": 0.67, "thermal_pressure_coefficient_at_300_K_by_r²SCAN+U_in_MPa/K": 1.96, "Reuss_bulk_modulus_at_300_K_by_r²SCAN+U_in_GPa": "104.7 (and 108.5 at 0 K without vibrations)", "heat_capacity_at_constant_pressure_at_300_K_by_r²SCAN+U_in_J/(K·mol_of_atoms)": 21.7, "volume_at_300_K_with_vibrations_by_r²SCAN+U_in_Å³_per_atom": "12.38 (and 12.25 without them)", "mean_linear_thermal_expansion_at_300_K_in_the_full_quasi-harmonic_approximation_by_r²SCAN+U_in_10⁻⁶/K": 6.5, "share_of_the_positive_part_of_the_expansion_at_300_K_that_modes_with_a_negative_Grüneisen_parameter_cancel_by_r²SCAN+U_in_%": 35}, "notes_on_the_results": {"notes": ["Thermal expansion, quasi-harmonic to first order, in the DFT code with r²SCAN+U. The phonons are frozen waves at 3 special wavevectors, in supercells of up to 24 atoms, with the crystal pulled and pushed by up to 0.8%. As a check, a set that samples the zone more coarsely (one special wavevector, in a supercell of 24 atoms) gives a mean coefficient of 6.6 × 10⁻⁶/K and a mean Grüneisen parameter of 0.71. Both sets were chosen by the learned potential PET-OMat, which gives 9.5 × 10⁻⁶/K for the mean coefficient, on a structure that the potential relaxed and DFT didn't.", "At 300 K the mean linear coefficient is 6.2 × 10⁻⁶/K. The mean coefficient is 4.2 at 200 K, 7.1 at 400 K, 7.6 at 500 K, 8.0 at 700 K, 8.3 at 1000 K and 8.4 at 1300 K, and averages 7.7 from 300 to 1000 K. The modes and the stiffness are kept as at 0 K, so a real crystal's coefficient usually rises further when hot. At 100 K these wavevectors give 0.0, which may be far off, since they stand poorly for the lowest modes.", "At 300 K the coefficient is the mean Grüneisen parameter, 0.67, times the heat capacity, 2.92 J/(K cm³), over three times the bulk modulus, 105.5 GPa by Reuss's bound, all at the volume that zero-point motion gives at 0 K. The first two multiply to the thermal pressure coefficient, by which the pressure rises at fixed volume: 1.96 MPa/K. The full quasi-harmonic approximation, which lets the crystal soften as it swells and here, as a simplification, takes each frequency as a straight line in the strain, gives 6.5 × 10⁻⁶/K, and in insulators tends to overshoot.", "The lowest third of the modes, at 127 cm⁻¹ on average and with 61% of their kinetic energy on F, have a Grüneisen parameter of −0.83, and add −2.8 × 10⁻⁶/K to the mean coefficient. For the middle third (242 cm⁻¹, 58% on F) those are 1.14 and 3.6, and for the highest (401 cm⁻¹, 81% on F) 2.07 and 5.4. In the coarser set of wavevectors the parameters differ from these by up to 0.09, and the frequencies by up to 3%.", "Modes with a negative Grüneisen parameter, which stiffen as the crystal swells, take 3.3 × 10⁻⁶/K from the mean coefficient, which is 35% of what the rest adds. In the coarser set that share is 30%. They lie at 117 cm⁻¹ on average, with 75% of their kinetic energy on F.", "Zero-point motion changes the static crystal's volume by +0.78%, and warming to 300 K by a further +0.21%, which makes 12.38 Å³ per atom. That takes the bulk modulus from the static crystal's 108.5 GPa to 104.7. The heat capacity at 300 K is 21.6 J/(K·mol of atoms) at constant volume, and 21.7 at constant pressure.", "The calculated modes' frequencies follow, in cm⁻¹ at the volume of 0 K, with each one's Grüneisen parameter under an even pressure in brackets. At q = (1/4, 1/4, 0), which stands for 25.0% of the zone: 44 (−2.10), 67 (−0.10), 104 (−3.51), 117 (−0.21), 138 (1.15), 157 (−1.34), 185 (0.92), 194 (0.10), 253 (0.08), 258 (2.19), 260 (2.01), 290 (0.52), 315 (2.39), 339 (2.31), 368 (2.54), 411 (2.44), 488 (1.50), 520 (1.64). At q = (1/4, 1/4, 1/4), which stands for 50.0% of the zone: 79 (−1.13), 107 (0.33), 116 (−2.16), 150 (0.27), 153 (−1.46), 175 (−0.27), 176 (0.59), 205 (0.53), 228 (1.12), 254 (0.42), 285 (2.14), 287 (2.00), 315 (2.31), 336 (2.16), 401 (2.34), 406 (2.49), 463 (1.56), 495 (1.73). At q = (1/4, 1/4, 1/2), which stands for 25.0% of the zone: 109 (−1.84), 121 (−0.54), 149 (−1.13), 150 (−1.26), 154 (0.58), 169 (−0.66), 177 (0.56), 181 (−0.19), 264 (1.70), 275 (2.30), 296 (2.14), 305 (2.06), 307 (1.60), 329 (1.43), 401 (2.53), 416 (1.77), 454 (2.17), 455 (1.89). Here q is in the reciprocal axes of the conventional cell.", "In DFT the crystal is stable at the wavevectors that were calculated, near the volume that zero-point motion gives it, and hasn't been tested elsewhere. It is stable throughout the zone in the learned potential PET-OMat, on a structure that the potential relaxed and DFT didn't. Left out are defects, melting and other changes of phase, and any anharmonicity beyond the modes' shift with strain. The spins keep their order at 0 K, so what its loss does to the volume, which makes Invar and other magnets shrink, is left out too."], "on_the_method": {"caveats": ["The modes and the stiffness are kept as at 0 K, so a real crystal's coefficient usually rises further when hot. At 100 K these wavevectors give 0.0, which may be far off, since they stand poorly for the lowest modes."]}}, "run_times": {"this_calculation": ["The learned potential PET-OMat, relaxation, and quasi-harmonic phonons in supercells (6-atom unit cell): 45 s on 4 vCPUs (AMD EPYC).", "r²SCAN+U single point, 10 runs (6 atoms, 300 k-points, spin-polarised): 14 to 23 s each on 4 vCPUs, summing to 3.2 min.", "r²SCAN+U single point, 24 runs (24 atoms, spin-polarised): from 53 s (48 k-points) to 3.3 min (60 k-points) on 16 vCPUs, summing to 37 min.", "Together these used 10 vCPU-hours."]}}